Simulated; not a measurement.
{"formula": "Ta5Fe4P4", "space_group": "I4/m", "property": "magnetic ground state among collinear orders", "method": {"name": "r²SCAN", "program": "dft", "known_error": "On metals of V to Ni other than oxides and halides in our tests, it told rightly whether a magnet has a net moment or is an antiferromagnet in 82 of 96, made strong magnets' net moments 14% too large on average, and gave moments to 13 of 22 that have no magnetic order. Its competing phases and elements may have used any of our builds. Put on one zero, their energies agreed within 0.13 meV per atom in nine of ten, but about one magnetic run in fifty ended in another state."}, "notes": ["The moments are spins alone, and a site's is that within a sphere whose radius is about 0.4 of its atom's shortest bond.", "The values with spin–orbit coupling rest on a further run, with no atom moved and the spins started along c. All the others leave it out.", "r²SCAN puts the magnetic metals Cr, Fe and Co too low in energy beside many of their compounds, so one that has been made can seem unstable, most of all where that element is among its competing phases.", "Plain r²SCAN's moments in the antiferromagnetic metals that we tested were about right where the measured ones are large, but 1 to 2 μB too high where those are about 2 μB or less. Plain r²SCAN also gives moments, small or large, to many metals that have no magnetic order."], "caution": "Some of these results are doubtful; see the notes after them.", "structure": {"cell": {"a": 9.993, "c": 3.492}, "sites": [["Ta", "2a", 0, 0, 0], ["Ta", "8h", 0.3032, 0.3685, 0], ["Fe", "8h", 0.1046, 0.5819, 0], ["P", "8h", 0.0556, 0.2544, 0]], "relaxed_in": "r²SCAN", "starting_structure": "a guess, made by putting other elements into another crystal's structure, and relaxing or resizing it with learned potentials"}, "values": {"magnetic_order": "antiferromagnetic", "kind_of_order_is_decided_in_this_method": true, "net_moment_μB_per_formula_unit": 0.0, "site_moments_μB": {"Fe": [2.18, -2.18]}, "with_spin_orbit": {"sizes_of_spin_moments_μB": {"Fe": 2.18}}, "without_it_on_the_same_k_points": {"sizes_of_spin_moments_μB": {"Fe": 2.18}}, "list_of_orders": [{"order": "the ground state's order (spins opposed in none of the Fe–Fe pairs at 2.57 Å, none at 2.68 Å and all at 4.77 Å)", "energy_meV_per_magnetic_atom": -41}, {"order": "parallel spins", "energy_meV_per_magnetic_atom": 0}, {"order": "spins opposed in half of the Fe–Fe pairs at 2.57 Å, none at 2.68 Å and half at 4.77 Å", "energy_meV_per_magnetic_atom": 69}, {"order": "spins opposed in half of the Fe–Fe pairs at 2.57 Å, all at 2.68 Å and half at 4.77 Å", "energy_meV_per_magnetic_atom": 79}, {"order": "spins opposed in all of the Fe–Fe pairs at 2.57 Å, none at 2.68 Å and none at 4.77 Å", "energy_meV_per_magnetic_atom": 159}]}, "ground_state": {"method": "r²SCAN", "program": "dft", "energy_above_hull_meV_per_atom": 29}, "notes_on_the_results": {"notes": ["By their coarse meshes of k-points, the list's energies can be several meV off.", "Spins are parallel out to 4.39 Å, and opposed in all of the Fe–Fe pairs at 4.77 Å and in none at 5.56 Å. The spins form (100) layers 1.9 to 3.1 Å apart, two up and two down.", "This is the lowest state found from 16 collinear starts. The list's distances and energies, per Fe, are from rougher runs with fewer k-points, on the structure relaxed from parallel spins. With the two compared states relaxed and with the full k-points, this state lies 41 meV per Fe below parallel spins. The list leaves out further states, from +88 up."]}}